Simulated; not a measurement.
{"formula": "Cu2CoSiS4", "space_group": "Pmn2_1", "property": "electric field gradients and quadrupole couplings", "method": {"name": "r²SCAN", "program": "dft", "known_error": "In our tests on 74 crystals, none a known magnet or with a U, 83 quadrupole couplings lay typically 10% from the measured ones, but small ones can be far off, and in four salts with nearly degenerate d orbitals Fe's Mössbauer splittings were mostly 1.6 to 3 times too large."}, "notes": ["The gradients are for atoms at rest. Vzz is the tensor's principal value of largest size. A coupling is the size of eQVzz/h, for the isotope's tabulated quadrupole moment Q (Stone, IAEA, INDC(NDS)-0833, 2021). A site's number counts its element's sites in the structure's order.", "The gradients are those of the magnetic state, whose order, uneven filling of the orbitals or slight distortion can give a site a gradient or an asymmetry that the structure's symmetry forbids. Where it makes a site's atoms differ, the largest is given. An NQR line leaves out the hyperfine field of that order, which would split it.", "The remaining notes are on the crystal's structure and ground state.", "r²SCAN can choose the wrong magnetic order, or give one to a crystal that really has none."], "caution": "The crystal's structure or ground state is in some doubt; see the notes after the results.", "values": {"sites": {"Cu": {"Vzz_1e21_V_per_m2": -1.79, "asymmetry": 0.57, "isotope": "63Cu", "quadrupole_coupling_size_MHz": 9.52, "highest_NQR_line_MHz": 5.01}, "Co": {"Vzz_1e21_V_per_m2": 2.62, "asymmetry": 0.35, "isotope": "59Co", "quadrupole_coupling_size_MHz": 26.6, "highest_NQR_line_MHz": 5.64}, "Si": {"Vzz_1e21_V_per_m2": 0.34, "asymmetry": 0.23}, "S1": {"Vzz_1e21_V_per_m2": 9.37, "asymmetry": 0.43, "isotope": "33S", "quadrupole_coupling_size_MHz": 15.7, "highest_NQR_line_MHz": 8.1}, "S2": {"Vzz_1e21_V_per_m2": 10.2, "asymmetry": 0.25, "isotope": "33S", "quadrupole_coupling_size_MHz": 17.1, "highest_NQR_line_MHz": 8.64}, "S3": {"Vzz_1e21_V_per_m2": 9.15, "asymmetry": 0.14, "isotope": "33S", "quadrupole_coupling_size_MHz": 15.4, "highest_NQR_line_MHz": 7.7}}}, "structure": {"cell": {"a": 7.284, "b": 6.354, "c": 6.088}, "sites": [["Cu", "4b", 0.2479, 0.1743, 0], ["Co", "2a", 0, 0.3458, 0.4861], ["Si", "2a", 0, 0.67, 0.9883], ["S", "2a", 0, 0.3551, 0.8653], ["S", "2a", 0, 0.6745, 0.342], ["S", "4b", 0.2404, 0.8338, 0.8722]], "relaxed_in": "r²SCAN", "starting_structure": "a calculated one from the Open Quantum Materials Database"}, "ground_state": {"method": "r²SCAN", "program": "dft", "energy_above_hull_meV_per_atom": 0, "magnetic_order": "antiferromagnetic"}, "notes_on_the_results": {"notes": ["By Löwdin's projections, Cu's d orbitals hold 9.79 electrons, and dxy + dx²−y² − (dxz + dyz)/2 − dz² is 0.00, with z along the axis of Vzz. These counts move charge from anions to cations, so they compare only between sites with like neighbours, and to about 0.03 electron. A positive imbalance makes Vzz more positive, but uneven p orbitals, which aren't counted, often outweigh it.", "The remaining notes are on the crystal's structure and ground state.", "Without a U, the gap in r²SCAN of a compound with moments on an open d shell can be several times too narrow."]}, "run_times": {"this_property": ["r²SCAN single point with electric field gradients (32 atoms, 75 k-points, spin-polarised): 80 s on 16 vCPUs (AMD EPYC).", "r²SCAN single point (32 atoms, 75 k-points, spin-polarised): 84 s on 16 vCPUs (AMD EPYC).", "Together these used 44 vCPU-minutes."]}}